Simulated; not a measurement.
{"formula": "MgIrIn2", "space_group": "Cmcm", "property": "orbital make-up of the electronic states", "method": {"name": "r²SCAN, with Löwdin's projections of the states", "program": "our DFT code", "known_error": "In our tests on 61 crystals, our DFT code and VASP agreed within 0.05 eV on a centre and 1 point on a share nine times in ten, but another choice of orbitals often changes a share by 10 to 60% of itself, and typically moves a centre by 0.1 eV, or by 0.3 for an early metal's d and 0.7 for a metal's p."}, "notes": ["Our DFT code projects the states on free atoms' orbitals, made orthogonal by Löwdin's method, and our own script averages over energy, so counts and shares are approximate.", "A shell's centre is the mean energy of the middle 80% of its filled states, over all its element's atoms, and its marks are the means around their 10% and 90% points. Its count includes its share of the bonds, so a formally empty shell has one too.", "Energies are from the Fermi level, and states are counted down to −12 eV, or −17 for In 5s and In 5p. A shell may have gaps between its marks, so its centre is a mean and needn't be a level. Weight in a distant band can pull a mark far out, and the centre too.", "Densities of states are of both spins, and are converged to about 5%, except beside narrow peaks and in dips. Those at the Fermi level are averaged over about 0.1 eV, so beside a steep edge they take in its tail.", "The rest of the states lies in shells that aren't named, such as most elements' outer s, or in no orbital, as between the atoms. Most metals' empty p shells aren't projected on, so their neighbours' counts and shares take in part of that weight.", "These states are calculated without spin–orbit coupling, which would split In 5p and Ir 5d."], "caution": "The crystal's structure or ground state is in some doubt; see the notes after the results.", "structure": {"cell": {"a": 3.986, "b": 9.728, "c": 8.362}, "sites": [["Mg", "4c", 0, 0.0583, 0.25], ["Ir", "4c", 0, 0.7671, 0.25], ["In", "8f", 0, 0.3571, 0.0528]], "relaxed_in": "r²SCAN", "starting_structure": "a calculated one from the Alexandria database"}, "values": {"filled_shells": {"Ir 5d": {"electrons_per_atom": 8.4, "centre_eV": -2.39, "lower_mark_eV": -4.0, "upper_mark_eV": -1.1}, "In 5s": {"electrons_per_atom": 1.2, "centre_eV": -5.94, "lower_mark_eV": -8.9, "upper_mark_eV": -1.8}, "In 5p": {"electrons_per_atom": 2.3, "centre_eV": -3.49, "lower_mark_eV": -7.3, "upper_mark_eV": -0.7}}, "states_at_the_fermi_level_per_eV_per_atom": 0.34, "mean_states_per_eV_per_atom_in_ranges_from_the_fermi_level": {"−1.5 to 0 eV": 0.48, "−0.3 to 0 eV": 0.28, "0 to 0.3 eV": 0.4, "0 to 1.5 eV": 0.34}, "shares_at_the_fermi_level_percent": {"In 5p": 52, "Ir 5d": 29, "In 5s": 7, "the rest": 13}, "states_at_the_fermi_level_per_eV_per_atom_of_its_element": {"Ir 5d": 0.39, "In 5s": 0.046, "In 5p": 0.35}}, "ground_state": {"method": "r²SCAN", "program": "our DFT code", "energy_above_hull_meV_per_atom": 17, "magnetic_order": "none"}, "notes_on_the_results": {"notes": ["Within 1.5 eV of the Fermi level the density of states, per eV and atom and averaged over about 0.1 eV, is highest (0.69) at −1.35 eV. Within 1.5 eV of the Fermi level it is lowest (0.24) at the upper end of that range.", "The remaining notes are on the crystal's structure and ground state.", "The crystal lies 17 meV per atom above another structure of this formula, one built by analogy with a form of MgRhIn₂, in space group Pnma."]}, "run_times": {"this_property": ["Our DFT code, r²SCAN single point with density of states (8 atoms, 500 k-points, 2,592-point k-mesh for the density of states): 23 s on 16 vCPUs (AMD EPYC)."]}}